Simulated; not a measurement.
{"formula": "BaSnTe2", "space_group": "P2_1/c", "property": "electric field gradients and quadrupole couplings", "method": {"name": "r²SCAN+rVV10", "program": "dft", "known_error": "In our tests on 74 crystals, 83 quadrupole couplings of various elements lay typically 10% from the measured ones, and within 25% four times in five, though small ones can be far off."}, "notes": ["The gradients are for atoms at rest. Vzz is the tensor's principal value of largest size. A coupling is the size of eQVzz/h, for the isotope's tabulated quadrupole moment Q (Stone, IAEA, INDC(NDS)-0833, 2021). A site's number counts its element's sites in the structure's order.", "Spin–orbit coupling is left out, which can move the gradients at and beside Sn and Te. In our tests it moved some heavy elements' by next to nothing, and Bi's in Bi₂Se₃ by over half.", "The remaining notes are on the crystal's structure and ground state.", "The gap in r²SCAN+rVV10 is typically 20 to 30% too narrow, by our tests."], "caution": "The crystal's structure or ground state is in some doubt; see the notes after the results.", "values": {"sites": {"Ba": {"Vzz_1e21_V_per_m2": 6.54, "asymmetry": 0.03, "Vzz_axis": "at 73° to its shortest bond (to Te)", "isotope": "137Ba", "quadrupole_coupling_size_MHz": 37.3, "highest_NQR_line_MHz": 18.7}, "Sn": {"Vzz_1e21_V_per_m2": -12.1, "asymmetry": 0.61}, "Te1": {"Vzz_1e21_V_per_m2": 33.9, "asymmetry": 0.01}, "Te2": {"Vzz_1e21_V_per_m2": -32.7, "asymmetry": 0.45}}}, "structure": {"cell": {"a": 6.802, "b": 12.942, "c": 6.847, "beta": 98.03}, "sites": [["Ba", "4e", 0.1082, 0.1045, 0.2879], ["Sn", "4e", 0.5773, 0.135, 0.8346], ["Te", "4e", 0.1495, 0.1306, 0.7961], ["Te", "4e", 0.3848, 0.6433, 0.0989]], "relaxed_in": "r²SCAN+rVV10", "starting_structure": "a guess, made by putting other elements into another crystal's structure, and relaxing or resizing it with learned potentials"}, "ground_state": {"method": "r²SCAN+rVV10", "program": "dft", "energy_above_hull_meV_per_atom": 24, "magnetic_order": "none"}, "notes_on_the_results": {"notes": ["Among the atoms of Ba, Vzz lies along 2 different directions.", "The remaining notes are on the crystal's structure and ground state.", "The crystal's relaxation moved far from the starting structure."]}, "run_times": {"this_property": ["r²SCAN+rVV10 single point with electric field gradients (16 atoms, 72 k-points): 20 s on 16 vCPUs (AMD EPYC)."]}}